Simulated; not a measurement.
{"formula": "Mn3B4", "space_group": "Immm", "property": "magnetic moments under pressure", "method": {"name": "r²SCAN, from cells of slightly less and more volume with the shape and atoms relaxed, at 0 K", "program": "dft", "known_error": "In our tests of r²SCAN on three strongly magnetic metals, the net moment's fall with pressure was within 12% of the measured one in two of them, but three times too small in YFe₂, and in 29 crystals whose d ln m/d ln V was 1 or more, another meta-GGA found no magnetic order in half, and typically differed by a factor of two in the rest."}, "notes": ["r²SCAN can give V, Cr or Mn moments that are too large, or that the real metal lacks, and may then make it far too soft. In one test, on ten metals in which a third or more of the atoms were of those elements and had at least 1 μB, three bulk moduli were 24 to 43% below the measured ones, and the rest within 18%.", "The remaining notes are on the crystal's structure and ground state.", "r²SCAN can give a metal moments that are too large, or that the real one lacks, and can choose the wrong order."], "values": {"log_moment_slope_with_log_volume": 1.1, "hydrostatic_bulk_modulus_GPa": 238}, "structure": {"cell": {"a": 2.943, "b": 3.004, "c": 12.876}, "sites": [["Mn", "2a", 0, 0, 0], ["Mn", "4j", 0.5, 0, 0.1874], ["B", "4i", 0, 0, 0.4334], ["B", "4j", 0.5, 0, 0.3585]], "relaxed_in": "r²SCAN", "starting_structure": "a calculated one from the Materials Project"}, "ground_state": {"method": "r²SCAN", "program": "dft", "energy_above_hull_meV_per_atom": 20, "magnetic_order": "ferromagnetic"}, "notes_on_the_results": {"notes": ["With 2% less and more volume (steps of 0.02 in ln V), and the shape and atoms relaxed, in the same magnetic order, the pressure changes by +4.95 and −4.59 GPa, which is a bulk modulus of 238 GPa. Each 1% of volume changes a by 0.27%, b by 0.43% and c by 0.30%.", "The integral of the spin density's size, which is 1.16 μB per atom, changes by −2.26% when squeezed and by +2.15% when stretched, so d ln m/d ln V is 1.10. The net moment changes by −0.120 and +0.107 μB per formula unit."]}, "run_times": {"this_property": ["r²SCAN relaxation in a fixed cell, 6 runs (7 atoms, 1,600 k-points, spin-polarised): from 11 s (2 steps) to 18 s (4 steps) on 16 vCPUs (AMD EPYC), summing to 90 s."]}}